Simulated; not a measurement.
{"formula": "La2MgRh4P3", "space_group": "P-4m2", "property": "orbital make-up of the electronic states", "method": {"name": "r²SCAN, with Löwdin's projections of the states", "program": "our DFT code", "known_error": "In our tests on 61 crystals, our DFT code and VASP agreed within 0.05 eV on a centre and 1 point on a share nine times in ten, but another choice of orbitals often changes a share by 10 to 60% of itself, and typically moves a centre by 0.1 eV, or by 0.3 for an early metal's d and 0.7 for a metal's p."}, "notes": ["Our DFT code projects the states on free atoms' orbitals, made orthogonal by Löwdin's method, and our own script averages over energy, so counts and shares are approximate.", "A shell's centre is the mean energy of the middle 80% of its filled states, over all its element's atoms, and its marks are the means around their 10% and 90% points. Its count includes its share of the bonds, so a formally empty shell has one too.", "Energies are from the Fermi level, and states are counted down to −12 eV, or −17 for La 5d and P 3p. A shell may have gaps between its marks, so its centre is a mean and needn't be a level. Weight in a distant band can pull a mark far out, and the centre too.", "Densities of states are of both spins, and are converged to about 5%, except beside narrow peaks and in dips. Those at the Fermi level are averaged over about 0.1 eV, so beside a steep edge they take in its tail.", "The rest of the states lies in shells that aren't named, such as most elements' outer s, or in no orbital, as between the atoms. Most metals' empty p shells aren't projected on, so their neighbours' counts and shares take in part of that weight.", "The d shell of La is wide enough to take in part of the neighbours' states, so its weight in the filled states and at the Fermi level can be too high.", "The f shell of La is empty in the free atom, so its count is mixed in from other states, and its weight in the filled states and at the Fermi level depends much on the projection."], "values": {"filled_shells": {"La 5d": {"electrons_per_atom": 2.2, "centre_eV": -3.05, "lower_mark_eV": null, "upper_mark_eV": -0.6}, "La 4f": {"electrons_per_atom": 0.2, "centre_eV": -2.18, "lower_mark_eV": -5.2, "upper_mark_eV": -0.4}, "Rh 4d": {"electrons_per_atom": 8.4, "centre_eV": -3.08, "lower_mark_eV": -5.5, "upper_mark_eV": -1.4}, "P 3p": {"electrons_per_atom": 3.6, "centre_eV": -4.51, "lower_mark_eV": -6.2, "upper_mark_eV": -1.1}}, "states_at_the_fermi_level_per_eV_per_atom": 0.43, "mean_states_per_eV_per_atom_in_ranges_from_the_fermi_level": {"−1.5 to 0 eV": 0.49, "−0.3 to 0 eV": 0.34, "0 to 0.3 eV": 0.68, "0 to 1.5 eV": 0.48}, "shares_at_the_fermi_level_percent": {"Rh 4d": 46, "La 5d": 21, "P 3p": 18, "La 4f": 4, "the rest": 11}, "states_at_the_fermi_level_per_eV_per_atom_of_its_element": {"La 5d": 0.45, "La 4f": 0.079, "Rh 4d": 0.5, "P 3p": 0.26}}, "structure": {"cell": {"a": 4.073, "c": 10.46}, "sites": [["La", "2g", 0, 0.5, 0.2536], ["Mg", "1a", 0, 0, 0], ["Rh", "1c", 0.5, 0.5, 0.5], ["Rh", "1d", 0, 0, 0.5], ["Rh", "2g", 0, 0.5, 0.8523], ["P", "1b", 0.5, 0.5, 0], ["P", "2g", 0, 0.5, 0.6282]], "relaxed_in": "r²SCAN", "starting_structure": "a calculated one from the Alexandria database"}, "ground_state": {"method": "r²SCAN", "program": "our DFT code", "energy_above_hull_meV_per_atom": 57, "magnetic_order": "none"}, "notes_on_the_results": {"notes": ["Part of La 5d lies far down, among the s bands, which pull its lower mark down to −8.2 eV, so that isn't given as a value.", "Within 1.5 eV of the Fermi level the density of states, per eV and atom and averaged over about 0.1 eV, is highest (1.00) at +0.35 eV. It stays above half of that from +0.08 to +0.58 eV. Within 1.5 eV of the Fermi level it is lowest (0.25) at the upper end of that range."]}, "run_times": {"this_property": ["Our DFT code, r²SCAN single point with density of states (10 atoms, 324 k-points, 1,792-point k-mesh for the density of states): 24 s on 16 vCPUs (AMD EPYC)."]}}